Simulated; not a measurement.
{"series": "Core levels of the products of the adsorption of Cl2 on the bare nonpolar faces of hexagonal semiconductors", "what_changes": "the compound", "about": "These values are gathered from the members' own records, and the series may have further members that aren't given here. A pair of members is compared in the methods that have both. The methods disagree on it if two put it in opposite orders, each by more than any stated margin, and it's otherwise too close to tell if one is within that margin. Signs are counted likewise. A percentage is null where the mean size is within the margin. Agreement between methods doesn't show that they're right.", "quantities": [{"quantity": "Cl 2p3/2 binding energy from the clean face's vacuum level, in eV", "methods_and_checks": ["Plane-wave PAW DFT in VASP 6.6.1, as the difference of total energies with and without a core hole, corrected on a surface for the hole's periodic images. Each functional takes the same structure, which r²SCAN+rVV10 in our DFT code relaxed, mostly from a learned potential's proposal. Each element's binding energies are tied to one measured line, so the functionals' agreement on their size shows little, and it's their changes between members that test them. The runs have a frozen core, and on our test molecules r²SCAN's 2p shifts of Al, Si, P and S were on average 6 to 7% larger than all-electron PySCF's, by up to 0.6 eV, and some metals' were off by as large a share or more. A small shift whose initial- and final-state parts nearly cancel can be off by a larger one. A member with unlike atoms of an element gives the sort that its note names. Unless the quantity names an element, that atom can be of another element from one member to the next, as the one that binds comes first. Outside metals each face has its own zero, its vacuum level, so a change of binding energy between faces includes that of their potentials, and spectra wouldn't show it as it stands. Members can differ in their site and coverage, and their own records have the known errors."], "members": [{"member": "bare AlN(10-10)", "note": "2p3/2 of Cl, bonded to N of the surface; its own record has a doubt; its sort is unchecked against measurements. Its energy was slow to settle, probably as electrons drifted into a level that the hole pulls down, so every functional's value may include some or all of that transfer.", "r²SCAN": 205.54, "HSE06": 205.61, "PBEsol": 205.53}, {"member": "bare GaN(10-10)", "note": "2p3/2 of Cl, bonded to N of the surface; its own record has a doubt; its sort is unchecked against measurements. Its energy was slow to settle, probably as electrons drifted into a level that the hole pulls down, so every functional's value may include some or all of that transfer.", "r²SCAN": 205.09, "HSE06": 205.19, "PBEsol": 205.11}], "agreement": {"margin": 0.1, "all methods": {"on_each_member's_sign": {"agree": 2, "disagree": 0}, "on_each_pair's_order": {"agree": 1, "disagree": 0}}, "HSE06 against r²SCAN": {"on_each_member's_sign": {"agree": 2, "disagree": 0}, "on_each_pair's_order": {"agree": 1, "disagree": 0}, "mean_difference": 0.085, "mean_absolute_difference_as_percent_of_the_mean_size": 0.0, "mean_absolute_difference_in_changes_between_members_as_percent_of_their_mean_size": 6.7}, "PBEsol against r²SCAN": {"on_each_member's_sign": {"agree": 2, "disagree": 0}, "on_each_pair's_order": {"agree": 1, "disagree": 0}, "mean_difference": 0.005, "mean_absolute_difference_as_percent_of_the_mean_size": 0.0, "mean_absolute_difference_in_changes_between_members_as_percent_of_their_mean_size": 6.7}}}, {"quantity": "shift from free Cl2's Cl bonded to Cl, in eV", "methods_and_checks": ["Plane-wave PAW DFT in VASP 6.6.1, as the difference of total energies with and without a core hole, corrected on a surface for the hole's periodic images. Each functional takes the same structure, which r²SCAN+rVV10 in our DFT code relaxed, mostly from a learned potential's proposal. Each element's binding energies are tied to one measured line, so the functionals' agreement on their size shows little, and it's their changes between members that test them. The runs have a frozen core, and on our test molecules r²SCAN's 2p shifts of Al, Si, P and S were on average 6 to 7% larger than all-electron PySCF's, by up to 0.6 eV, and some metals' were off by as large a share or more. A small shift whose initial- and final-state parts nearly cancel can be off by a larger one. A member with unlike atoms of an element gives the sort that its note names. Unless the quantity names an element, that atom can be of another element from one member to the next, as the one that binds comes first. Outside metals each face has its own zero, its vacuum level, so a change of binding energy between faces includes that of their potentials, and spectra wouldn't show it as it stands. Members can differ in their site and coverage, and their own records have the known errors."], "members": [{"member": "bare AlN(10-10)", "note": "2p3/2 of Cl, bonded to N of the surface; counted from free Cl2's Cl bonded to Cl; its own record has a doubt; its sort is unchecked against measurements. Its energy was slow to settle, probably as electrons drifted into a level that the hole pulls down, so every functional's value may include some or all of that transfer.", "r²SCAN": -2.38, "HSE06": -2.28, "PBEsol": -2.38}, {"member": "bare GaN(10-10)", "note": "2p3/2 of Cl, bonded to N of the surface; counted from free Cl2's Cl bonded to Cl; its own record has a doubt; its sort is unchecked against measurements. Its energy was slow to settle, probably as electrons drifted into a level that the hole pulls down, so every functional's value may include some or all of that transfer.", "r²SCAN": -2.83, "HSE06": -2.71, "PBEsol": -2.8}], "agreement": {"margin": 0.1, "all methods": {"on_each_member's_sign": {"agree": 2, "disagree": 0}, "on_each_pair's_order": {"agree": 1, "disagree": 0}}, "HSE06 against r²SCAN": {"on_each_member's_sign": {"agree": 2, "disagree": 0}, "on_each_pair's_order": {"agree": 1, "disagree": 0}, "mean_difference": 0.11, "mean_absolute_difference_as_percent_of_the_mean_size": 4.2, "mean_absolute_difference_in_changes_between_members_as_percent_of_their_mean_size": 4.4}, "PBEsol against r²SCAN": {"on_each_member's_sign": {"agree": 2, "disagree": 0}, "on_each_pair's_order": {"agree": 1, "disagree": 0}, "mean_difference": 0.015, "mean_absolute_difference_as_percent_of_the_mean_size": 0.6, "mean_absolute_difference_in_changes_between_members_as_percent_of_their_mean_size": 6.7}}}, {"quantity": "shift from the substrate's own line, of a surface atom that the species has changed, in eV", "methods_and_checks": ["Plane-wave PAW DFT in VASP 6.6.1, as the difference of total energies with and without a core hole, corrected on a surface for the hole's periodic images. Each functional takes the same structure, which r²SCAN+rVV10 in our DFT code relaxed, mostly from a learned potential's proposal. Each element's binding energies are tied to one measured line, so the functionals' agreement on their size shows little, and it's their changes between members that test them. The runs have a frozen core, and on our test molecules r²SCAN's 2p shifts of Al, Si, P and S were on average 6 to 7% larger than all-electron PySCF's, by up to 0.6 eV, and some metals' were off by as large a share or more. A small shift whose initial- and final-state parts nearly cancel can be off by a larger one. A member with unlike atoms of an element gives the sort that its note names. Unless the quantity names an element, that atom can be of another element from one member to the next, as the one that binds comes first. Outside metals each face has its own zero, its vacuum level, so a change of binding energy between faces includes that of their potentials, and spectra wouldn't show it as it stands. Members can differ in their site and coverage, and their own records have the known errors."], "members": [{"member": "bare AlN(10-10)", "note": "2p3/2 of surface Al bonded to 3 N, and to Cl of the species; its sort is unchecked against measurements", "r²SCAN": 1.09, "HSE06": 1.12, "PBEsol": 1.01}, {"member": "bare GaN(10-10)", "note": "2p3/2 of surface Ga bonded to 3 N, and to Cl of the species; its sort is unchecked against measurements", "r²SCAN": 0.74, "HSE06": 0.79, "PBEsol": 0.69}], "agreement": {"margin": 0.1, "all methods": {"on_each_member's_sign": {"agree": 2, "disagree": 0}, "on_each_pair's_order": {"agree": 1, "disagree": 0}}, "HSE06 against r²SCAN": {"on_each_member's_sign": {"agree": 2, "disagree": 0}, "on_each_pair's_order": {"agree": 1, "disagree": 0}, "mean_difference": 0.04, "mean_absolute_difference_as_percent_of_the_mean_size": 4.4, "mean_absolute_difference_in_changes_between_members_as_percent_of_their_mean_size": 5.7}, "PBEsol against r²SCAN": {"on_each_member's_sign": {"agree": 2, "disagree": 0}, "on_each_pair's_order": {"agree": 1, "disagree": 0}, "mean_difference": -0.065, "mean_absolute_difference_as_percent_of_the_mean_size": 7.1, "mean_absolute_difference_in_changes_between_members_as_percent_of_their_mean_size": 8.6}}}]}